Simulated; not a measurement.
{"formula": "NbSe2Br2", "space_group": "P-1", "property": "spin–orbit splittings at the band edges", "method": {"name": "r²SCAN with spin–orbit coupling", "program": "dft", "known_error": "In our tests on 11 semiconductors with no atom heavier than tellurium, r²SCAN's split-off energies were typically 5% under the measured ones (in Carrier and Wei, arXiv:cond-mat/0403409), while its gaps are usually too narrow, and its spin splittings have had only one test against measurement (Sakano et al., arXiv:1205.3005)."}, "notes": ["The bands, and so the gap, were made self-consistent with spin–orbit coupling, with no atom moved.", "The crystal has an inversion, which with time reversal keeps every level twofold, so no band's spins are split.", "Coordinates of k are in the reciprocal axes of the conventional cell.", "The remaining notes are on the crystal's structure and ground state.", "The gap in r²SCAN+rVV10 is typically 20 to 30% too narrow, by our tests."], "values": {"r²SCAN_gap_without_the_coupling_eV": 1.18, "r²SCAN_gap_with_the_coupling_eV": 1.18, "valence_top_at": "near k = (0.04, 0.42, 0.5)", "conduction_bottom_at": "near k = (0.06, 0.54, 0.27)", "valence_spin_splitting_meV": 0, "valence_spin_splitting_coefficient_α_eV_Å": 0, "conduction_spin_splitting_meV": 0, "conduction_spin_splitting_coefficient_α_eV_Å": 0}, "structure": {"cell": {"a": 6.684, "b": 6.734, "c": 7.418, "alpha": 67.68, "beta": 67.97, "gamma": 60.3}, "sites": [["Nb", "2i", 0.1241, 0.2495, 0.0005], ["Se", "2i", 0.079, 0.5919, 0.6727], ["Se", "2i", 0.2573, 0.4612, 0.1351], ["Br", "2i", 0.1708, 0.9787, 0.7713], ["Br", "2i", 0.4175, 0.8503, 0.2292]], "relaxed_in": "r²SCAN+rVV10", "starting_structure": "a measured one from the Crystallography Open Database"}, "ground_state": {"method": "r²SCAN+rVV10", "program": "dft", "energy_above_hull_meV_per_atom": 0, "magnetic_order": "none"}, "notes_on_the_results": {"notes": ["Without the coupling, neither edge is a threefold level that lies clear of the other bands, so no split-off energy is given."]}, "run_times": {"this_property": ["r²SCAN single point (10 atoms, 48 k-points): 10 s on 4 vCPUs (AMD EPYC).", "r²SCAN single point (10 atoms, 168 k-points): 14 s on 16 vCPUs (AMD EPYC).", "r²SCAN single point with band energies (10 atoms, 48 k-points, bands at 156 k-points): 11 s on 16 vCPUs (AMD EPYC).", "r²SCAN single point with band energies, 3 runs (10 atoms, 48 k-points): from 17 s (bands at 30 k-points) to 19 s (bands at 45 k-points) on 4 vCPUs (AMD EPYC), summing to 55 s.", "r²SCAN+SOC single point with band energies (10 atoms, 48 k-points, with a search for the band edges over many further k-points): 20 s on 16 vCPUs (AMD EPYC).", "Together these used 16 vCPU-minutes."]}}